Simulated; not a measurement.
{"formula": "Mn2TaAl", "space_group": "P4/mmm", "property": "electric field gradients and quadrupole couplings", "method": {"name": "r²SCAN", "program": "dft", "known_error": "In our tests on 74 crystals, none a known magnet or with a U, 83 quadrupole couplings lay typically 10% from the measured ones, but small ones can be far off, and in four salts with nearly degenerate d orbitals Fe's Mössbauer splittings were mostly 1.6 to 3 times too large."}, "notes": ["The gradients are for atoms at rest. Vzz is the tensor's principal value of largest size. A coupling is the size of eQVzz/h, for the isotope's tabulated quadrupole moment Q (Stone, IAEA, INDC(NDS)-0833, 2021).", "Spin–orbit coupling is left out, which can move the gradients at and beside Ta. In our tests it moved some heavy elements' by next to nothing, and Bi's in Bi₂Se₃ by over half.", "The gradients are those of the magnetic state, whose order, uneven filling of the orbitals or slight distortion can give a site a gradient or an asymmetry that the structure's symmetry forbids. Where it makes a site's atoms differ, the largest is given. An NQR line leaves out the hyperfine field of that order, which would split it.", "The remaining notes are on the crystal's structure and ground state.", "The magnetic orders were compared without spin–orbit coupling, which is strong on Ta, and can change which is lowest.", "r²SCAN can give a metal moments that are too large, or that the real one lacks, and can choose the wrong order."], "caution": "Some of these results are doubtful; see the notes after them.", "structure": {"cell": {"a": 4.279, "c": 3.165}, "sites": [["Mn", "2e", 0, 0.5, 0.5], ["Ta", "1a", 0, 0, 0], ["Al", "1c", 0.5, 0.5, 0]], "relaxed_in": "r²SCAN", "starting_structure": "a calculated one from the Open Quantum Materials Database"}, "values": {"sites": {"Mn": {"Vzz_1e21_V_per_m2": -3.35, "asymmetry": 0.78, "isotope": "55Mn", "quadrupole_coupling_size_MHz": 26.7, "highest_NQR_line_MHz": 7.32}, "Ta": {"Vzz_1e21_V_per_m2": -7.92, "asymmetry": 0.0, "isotope": "181Ta", "quadrupole_coupling_size_MHz": 607, "highest_NQR_line_MHz": 130}, "Al": {"Vzz_1e21_V_per_m2": 1.55, "asymmetry": 0.0, "Vzz_axis": "along c", "isotope": "27Al", "quadrupole_coupling_size_MHz": 5.51, "highest_NQR_line_MHz": 1.65}}}, "ground_state": {"method": "r²SCAN", "program": "dft", "energy_above_hull_meV_per_atom": 60, "magnetic_order": "ferrimagnetic"}, "notes_on_the_results": {"notes": ["By Löwdin's projections, Al's p orbital along the axis of Vzz holds 0.81 electrons, and the two across it 0.97 each on average. These counts move charge from anions to cations, so they compare only between sites with like neighbours, and to about 0.03 electron. In our tests an imbalance of under 0.2 electron followed the gradient poorly.", "At Mn and Ta, a coarser mesh of k-points may change the gradient by up to a quarter, or by 0.04 × 10²¹ V/m² where it is small.", "The remaining notes are on the crystal's structure and ground state.", "Another structure of this formula, one from the Materials Project in space group Fm-3m, lies 35 meV per atom below the crystal."]}, "run_times": {"this_property": ["r²SCAN single point with electric field gradients, 2 runs (4 atoms, spin-polarised): 21 s (6,664 k-points) and 33 s (16,900 k-points) on 16 vCPUs (AMD EPYC).", "r²SCAN single point (4 atoms, 3,630 k-points, spin-polarised): 77 s on 4 vCPUs (Intel Xeon).", "Together these used 20 vCPU-minutes."]}}